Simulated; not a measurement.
{"formula": "BaPd4SnP2", "space_group": "P4/mmm", "property": "electric field gradients and quadrupole couplings", "method": {"name": "r²SCAN", "program": "dft", "known_error": "In our tests on 74 crystals, 83 quadrupole couplings of various elements lay typically 10% from the measured ones, and within 25% four times in five, though small ones can be far off."}, "notes": ["The gradients are for atoms at rest. Vzz is the tensor's principal value of largest size. A coupling is the size of eQVzz/h, for the isotope's tabulated quadrupole moment Q (Stone, IAEA, INDC(NDS)-0833, 2021).", "Spin–orbit coupling is left out, which can move the gradients at and beside Sn. In our tests it moved some heavy elements' by next to nothing, and Bi's in Bi₂Se₃ by over half."], "caution": "Some of these results are doubtful; see the notes after them.", "structure": {"cell": {"a": 4.108, "c": 9.715}, "sites": [["Ba", "1a", 0, 0, 0], ["Pd", "4i", 0, 0.5, 0.3147], ["Sn", "1b", 0, 0, 0.5], ["P", "2h", 0.5, 0.5, 0.1941]], "relaxed_in": "r²SCAN", "starting_structure": "a calculated one from the Alexandria database"}, "values": {"sites": {"Ba": {"Vzz_1e21_V_per_m2": -7.73, "asymmetry": 0.0, "Vzz_axis": "along c", "isotope": "137Ba", "quadrupole_coupling_size_MHz": 44.1, "highest_NQR_line_MHz": 22.1}, "Pd": {"Vzz_1e21_V_per_m2": null}, "Sn": {"Vzz_1e21_V_per_m2": -4.65, "asymmetry": 0.0}, "P": {"Vzz_1e21_V_per_m2": -2.21, "asymmetry": 0.0}}}, "ground_state": {"method": "r²SCAN", "program": "dft", "energy_above_hull_meV_per_atom": 58, "magnetic_order": "none"}, "notes_on_the_results": {"notes": ["In 10²¹ V/m², Vzz comes out as +4.93 (asymmetry 0.77) at Pd. That isn't given as a value, since it's what is left of large parts that cancel, on which our codes have disagreed.", "At Sn and P, a coarser mesh of k-points may change the gradient by up to a quarter, or by 0.04 × 10²¹ V/m² where it is small."]}, "run_times": {"this_property": ["r²SCAN single point with electric field gradients (8 atoms, 2,352 k-points): 18 s on 16 vCPUs (AMD EPYC).", "r²SCAN single point with electric field gradients (8 atoms, 1,152 k-points): 29 s on 4 vCPUs (AMD EPYC).", "Together these used 6.7 vCPU-minutes."]}}